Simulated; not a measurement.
{"formula": "AgSn2Sb2", "space_group": "C2/m", "property": "relaxed structure and formation energy", "method": {"name": "r²SCAN+rVV10", "program": "dft"}, "notes": ["The values with spin–orbit coupling rest on a further run, with no atom moved. All the others leave it out.", "The hull is built from a list of measured and predicted phases of these elements, in the same method. Most of those were relaxed by a learned potential and then loosely by DFT, which in a few left the potential's cell as it was.", "In our tests the cohesive energies of 22 transition metals missed by 0.4 eV per atom on average, and a compound carries its elements' errors in proportion.", "The states at the Fermi level are averaged over about 0.1 eV.", "The formation energy is relative to fcc Ag, grey Sn and rhombohedral Sb.", "Our list of phases has no other structure of this formula, so none was compared."], "values": {"formation_energy_eV_per_atom": 0.073, "energy_above_hull_meV_per_atom": 85, "cohesive_energy_eV_per_atom": 3.07, "band_gap_eV": 0.0, "states_at_fermi_level_per_eV_per_atom": 0.33, "unenhanced_sommerfeld_coefficient_mJ_per_K2_per_mol_of_atoms": 0.77, "density_g_per_cm3": 7.05, "volume_Å3_per_atom": 27.72, "magnetic_order": "none", "formation_energy_with_spin_orbit_eV_per_atom": 0.075, "band_gap_with_spin_orbit_eV": 0.0, "states_at_fermi_level_with_spin_orbit_per_eV_per_atom": 0.34, "dimensions_of_bonding": 3, "is_polar": false, "nearest_neighbours_Å": {"Sn–Sb": 2.94, "Ag–Sb": 2.97}, "neighbours": {"Ag": "6 Sb (2 at 2.97 and 4 at 2.98 Å) and 2 Sn at 3.13 Å", "Sn": "3 Sb (1 at 2.94 and 2 at 2.95 Å), 1 Ag at 3.13 Å and 3 Sn (2 at 3.31 and 1 at 3.37 Å)", "Sb": "3 Sn (1 at 2.94 and 2 at 2.95 Å) and 3 Ag (1 at 2.97 and 2 at 2.98 Å)"}, "lowest_mixture_of_other_formulas": [{"formula": "SnSb", "space_group": "C2/m", "share_of_atoms": 0.8, "formation_energy_eV_per_atom": -0.014, "structure_is_by_analogy": true}, {"formula": "Ag", "share_of_atoms": 0.2}], "energy_above_that_mixture_meV_per_atom": 85}, "structure": {"cell": {"a": 7.543, "b": 4.356, "c": 8.825, "beta": 107.04}, "sites": [["Ag", "2a", 0, 0, 0], ["Sn", "4i", 0.1263, 0, 0.3707], ["Sb", "4i", 0.3969, 0, 0.1894]], "relaxed_in": "r²SCAN+rVV10", "before_relaxation": {"source": "a calculated one from the Alexandria database", "space_group": "C2/m", "cell": {"a": 7.746, "b": 4.377, "c": 8.815, "beta": 106.03}, "sites": [["Ag", "2a", 0, 0, 0], ["Sn", "4i", 0.1245, 0, 0.3708], ["Sb", "4i", 0.3961, 0, 0.1861]]}}, "notes_on_the_results": {"notes": ["DFT reaches this structure both by itself and after a learned potential has taken the relaxation's first steps. No distortion of lower symmetry was looked for, except any that an order of spins or orbitals brings, so the crystal may be unstable against one.", "The crystal's structure is within 0.1 Å of space group R-3m.", "No moments survive from a start with parallel spins."], "on_the_method": {"known_error": "On compounds with a large volume per atom in our tests, it missed measured formation enthalpies by 0.06 eV per atom and volumes by 1.7% on average. Its competing phases and elements may have used any of our builds. Put on one zero, their energies agreed within 0.13 meV per atom in nine of ten, but about one magnetic run in fifty ended in another state."}}, "run_times": {"relaxation_and_ground_state": ["The learned potential PET-MAD, first guess at the structure, which DFT may not use (5 atoms): 13 s on 4 vCPUs (AMD EPYC).", "r²SCAN+rVV10 single point, 4 runs (5 atoms): from 8 s (72 k-points, spin-polarised) to 19 s (240 k-points, spin-polarised, light settings) on 4 vCPUs (AMD EPYC), summing to 48 s.", "r²SCAN+rVV10 relaxation, 2 runs (5 atoms, 8 steps): 9 s (288 k-points) and 19 s (720 k-points) on 16 vCPUs (AMD EPYC).", "r²SCAN+rVV10 relaxation, 2 runs (5 atoms, 96 k-points): 19 s (5 steps) and 24 s (8 steps) on 4 vCPUs (AMD EPYC).", "r²SCAN+rVV10 single point with band energies (5 atoms, 324 k-points, bands at 458 k-points): 9 s on 16 vCPUs (AMD EPYC).", "r²SCAN+rVV10 single point with density of states (5 atoms, 144 k-points, 1,152-point k-mesh for the density of states): 8 s on 16 vCPUs (AMD EPYC).", "r²SCAN+rVV10+SOC single point with density of states (5 atoms, 144 k-points, 1,152-point k-mesh for the density of states): 26 s on 16 vCPUs (AMD EPYC).", "Together these used 26 vCPU-minutes."]}}